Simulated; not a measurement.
{"formula": "Y5Ni2Te2", "space_group": "Cmcm", "property": "optical response and colour of a metal", "method": {"name": "r²SCAN+rVV10", "program": "dft", "known_error": "In our tests on 21 metals, its reflectance near 633 nm missed the measured one by 4 percentage points in the median, but by 19 to 28 in copper, TiN and AuAl₂, and in an earlier test by 38 in VN."}, "notes": ["The spectrum is that of independent particles, without local fields or spin–orbit coupling. The free electrons' damping isn't calculated, but taken as 0.1 eV. The transitions between bands are smeared by 0.1 eV, and their lifetimes, which would smooth peaks and dips, are left out.", "A reflectance is a flat surface's at normal incidence, and the colour is that of its mirror reflection in daylight. They and ε are means over polarisations. The film is free-standing and has that mean ε, and the sunlight is AM1.5G. The sphere is far smaller than the wavelength, and a value for a range is a mean over photon energy.", "The lowest plasmon is taken as the first energy at which ε₁ rises through zero with an ε₂ under 2, or under 5 if that zero is sharp. The strongest peak of energy loss can lie far higher. Over 8 eV ε₁ often grazes zero, so the plasmon can be many eV wide, and another zero could have counted. Its energy hasn't been tested against measurement."], "structure": {"cell": {"a": 3.982, "b": 14.984, "c": 14.894}, "sites": [["Y", "4c", 0, 0.1052, 0.25], ["Y", "8f", 0, 0.2412, 0.6279], ["Y", "8f", 0, 0.4602, 0.1234], ["Ni", "4c", 0, 0.3173, 0.25], ["Ni", "4c", 0, 0.9116, 0.25], ["Te", "8f", 0, 0.1157, 0.0402]], "relaxed_in": "r²SCAN+rVV10", "starting_structure": "a calculated one from the Materials Project"}, "values": {"unscreened_plasma_energy_of_free_electrons_eV": 1.69, "least_unscreened_plasma_energy_over_polarisations_eV": 1.35, "polarisation_of_plasmon_and_onset": "along a", "lowest_plasmon_eV": 14.37, "interband_onset_eV": null, "reflectance_percent": {"450 nm": 36, "550 nm": 39, "633 nm": 42, "650 nm": 42}, "permittivity_at_633_nm": {"ε1": 1.7, "ε2": 11}, "interband_ε2": {"0.5 eV": 54, "0.75 eV": 29, "1 eV": 26, "1.25 eV": 19, "1.5 eV": 16, "2 eV": 11, "3 eV": 9.1, "5 eV": 7.8}, "colour_CIELAB": {"L*": 69, "a*": 2, "b*": 4, "C*": 4}, "sunlight_absorbed_by_an_opaque_piece_percent": 52, "daylight_through_a_10_nm_film_percent": 40, "width_of_hyperbolic_range_eV": 0.0, "absorption_of_a_small_sphere_in_water_um2_per_um3": {"400 to 700 nm": 19, "700 to 1350 nm": 8.0}, "mean_interband_ε2_from_800_to_2500_nm": 26}, "ground_state": {"method": "r²SCAN+rVV10", "program": "dft", "energy_above_hull_meV_per_atom": 0, "magnetic_order": "none"}, "notes_on_the_results": {"notes": ["The free electrons' plasma energy is 1.69 eV (2.2 along a, 1.4 along b and 1.4 along c). The plasmon is given for light polarised along a, where the crystal conducts best. That polarisation's ε₁ first rises through zero at 2.08 eV, but with an ε₂ of 8.4 that is too damped to count as a plasmon. The lowest zero that is sharp, or has little loss, is the plasmon at 14.37 eV.", "For light polarised along a, the ε₂ of the transitions between bands is already over 1 at 0.3 eV, the lowest energy that is looked at, so no onset is given. A clear window, in which it stays under 1 just above the plasmon, is looked for only where the plasmon lies under 5 eV.", "At 633 nm, by axis, ε is −1.3 + 9.6i along a, 2.3 + 15i along b and 4.1 + 9.0i along c. Depending on the polarisation, it reflects 44% along a, 47% along b and 35% along c, a contrast of 12 points.", "The absorption of a small sphere of it in water has no strong, clear peak between 0.5 and 5 eV, but rises to 59 μm² per μm³ by 5 eV. The sphere's plasmon needs ε₁ near −3.5 and a small ε₂.", "From 0.3 eV, the lowest energy that is looked at, to 2.07 eV, ε₁ is negative for one polarisation and positive for another, and that is the widest of several such stretches. But to count as hyperbolic it has to be larger in size than ε₂ in both, and no such range is 0.05 eV wide. Within that stretch it comes nearest at 0.80 eV, where ε is −10 + 29i along a, −2.0 + 28i along b and 9.1 + 26i along c."]}, "run_times": {"this_property": ["r²SCAN+rVV10 single point with independent-particle optics (18 atoms, 225 k-points, 318 bands, k·p interpolation between the k-points): 3.6 min on 16 vCPUs (Intel Xeon)."]}}